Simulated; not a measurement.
{"material": "amorphous Ba₂Sc₂O₅ on GaN", "family": "amorphous insulators on GaN and silicon carbide", "design": {"channel": "GaN", "host": "Ba", "guest": "Sc", "share": 0.5, "nitrogen": 0}, "what": "one periodic stack of amorphous Ba₂Sc₂O₅ and GaN(0001), with two interfaces", "formula": "Ba22Ga120Sc22H18N120O64", "method": "Quenched from the melt with the learned potential PET-MAD, and partly relaxed in r²SCAN with the channel's inner planes held. The barriers use this stack's line-up, HSE06 edges for the channel, and dielectric-dependent PBE0 edges for the vibrating glass. The channel is two mirrored halves, whose backs are capped with hydrogen and face each other across a gap.", "check_against_measurements": {"summary": "Barriers for holes were compared with 18 photoemission values from three groups, mostly of simple oxides on GaN. A change of insulator within one group's values was 0.63 eV off, against 1.03 eV for predicting no change, but among the metal oxides alone it was hardly better than predicting no change. Barriers for electrons failed the same check (1.6 eV off, no better than no change), and oxynitrides, the interface's own dipole and the other properties are unchecked.", "properties": {"barrier for holes": {"bar": "missed, with an error in a change of 0.63 eV, where 0.5 was allowed and predicting no change gives 1.03", "least_change_taken_as_resolved": "0.65 eV"}}, "failed": {"barrier for electrons": "an error in a change of 1.63 eV, against a bar of 0.50 and 1.60 for predicting no change"}}, "known_limit": "Against 12 measured cases on GaN and SiC, ten of this method's conduction edges were within about 0.8 eV, as often high as low. MgO's was about 3 eV too low, and that of an oxide of Al and Ti 1.5 eV too high. So a change in the barrier for electrons between insulators was no better than predicting none.", "caveats": ["By our own rule, a cell is partly crystallised if its cations' strongest Bragg peak is over half a perfect crystal's. Glassy ones have 0.15 to 0.4 of it, and some lie between.", "The hybrid's gaps of these glasses can miss those of real films by about 2 eV either way. Silica's is 9.9 eV against a measured 8.9 (Afanas'ev and Stesmans, 2000), and MgO's barriers on GaN are 2.3 eV for holes and 0.1 for electrons, against a measured 1.2 and 2.8 (Supardan and colleagues, 2019)."], "quench_ps": 13.8, "partly_crystallised": false, "strongest_bragg_peak_of_the_cations": 0.201, "barriers_ev": {"electrons": 1.121, "holes": 0.463}, "r2scan_gap_at_one_k_point_ev": 2.059, "largest_force_left_ev_angstrom": 0.25, "structure_from_learned_potential": {"lattice_angstrom": [[9.567, 5.524, 0.0], [-9.567, 5.524, 0.0], [0.0, 0.0, 51.143]], "sites_fractional": [["Ga", 0.0019, 0.504, 0.5403], ["Ga", 0.1625, 0.8314, 0.5508], ["Ga", 0.004, 0.0057, 0.552], ["Ga", 0.1704, 0.3358, 0.5499], ["Ga", 0.3374, 0.6696, 0.5489], ["Ga", 0.332, 0.1654, 0.5508], ["Ga", 0.4999, 0.4963, 0.5492], ["Ga", 0.6672, 0.8323, 0.5488], ["Ga", 0.4974, 0.9983, 0.5498], ["Ga", 0.6789, 0.335, 0.5507], ["Ga", 0.8357, 0.675, 0.5502], ["Ga", 0.8304, 0.1655, 0.5378], ["N", 0.1707, 0.6686, 0.5353], ["N", 0.3304, 0.9978, 0.5372], ["N", 0.1676, 0.1696, 0.5366], ["N", 0.3346, 0.5005, 0.5361], ["N", 0.503, 0.8355, 0.5358], ["N", 0.5064, 0.3306, 0.5377], ["N", 0.6656, 0.6657, 0.5362], ["N", 0.8356, 0.9999, 0.536], ["N", 0.6634, 0.1658, 0.5349], ["N", 0.8357, 0.5065, 0.5358], ["N", 0.0003, 0.8398, 0.5369], ["N", 0.0012, 0.3344, 0.5355], ["Ga", 0.1705, 0.6705, 0.497], ["Ga", 0.3324, 1.0, 0.4989], ["Ga", 0.1669, 0.1663, 0.4987], ["Ga", 0.3342, 0.5004, 0.4982], ["Ga", 0.5008, 0.834, 0.4981], ["Ga", 0.4998, 0.3323, 0.499], ["Ga", 0.6662, 0.6659, 0.4982], ["Ga", 0.8341, 0.9955, 0.4971], ["Ga", 0.6619, 0.1663, 0.4967], ["Ga", 0.8305, 0.501, 0.4972], ["Ga", 0.0003, 0.8343, 0.4989], ["Ga", 0.0036, 0.3346, 0.4958], ["N", 0.0, 0.5, 0.4853], ["N", 0.1667, 0.8333, 0.4853], ["N", 0.0, 0.0, 0.4853], ["N", 0.1667, 0.3333, 0.4853], ["N", 0.3333, 0.6667, 0.4853], ["N", 0.3333, 0.1667, 0.4853], ["N", 0.5, 0.5, 0.4853], ["N", 0.6667, 0.8333, 0.4853], ["N", 0.5, 0.0, 0.4853], ["N", 0.6667, 0.3333, 0.4853], ["N", 0.8333, 0.6667, 0.4853], ["N", 0.8333, 0.1667, 0.4853], ["Ga", 0.0, 0.5, 0.447], ["Ga", 0.1667, 0.8333, 0.447], ["Ga", 0.0, 0.0, 0.447], ["Ga", 0.1667, 0.3333, 0.447], ["Ga", 0.3333, 0.6667, 0.447], ["Ga", 0.3333, 0.1667, 0.447], ["Ga", 0.5, 0.5, 0.447], ["Ga", 0.6667, 0.8333, 0.447], ["Ga", 0.5, 0.0, 0.447], ["Ga", 0.6667, 0.3333, 0.447], ["Ga", 0.8333, 0.6667, 0.447], ["Ga", 0.8333, 0.1667, 0.447], ["N", 0.1667, 0.6667, 0.4345], ["N", 0.3333, 1.0, 0.4345], ["N", 0.1667, 0.1667, 0.4345], ["N", 0.3333, 0.5, 0.4345], ["N", 0.5, 0.8333, 0.4345], ["N", 0.5, 0.3333, 0.4345], ["N", 0.6667, 0.6667, 0.4345], ["N", 0.8333, 1.0, 0.4345], ["N", 0.6667, 0.1667, 0.4345], ["N", 0.8333, 0.5, 0.4345], ["N", 0.0, 0.8333, 0.4345], ["N", 1.0, 0.3333, 0.4345], ["Ga", 0.1667, 0.6667, 0.3963], ["Ga", 0.3333, 1.0, 0.3963], ["Ga", 0.1667, 0.1667, 0.3963], ["Ga", 0.3333, 0.5, 0.3963], ["Ga", 0.5, 0.8333, 0.3963], ["Ga", 0.5, 0.3333, 0.3963], ["Ga", 0.6667, 0.6667, 0.3963], ["Ga", 0.8333, 1.0, 0.3963], ["Ga", 0.6667, 0.1667, 0.3963], ["Ga", 0.8333, 0.5, 0.3963], ["Ga", 0.0, 0.8333, 0.3963], ["Ga", 1.0, 0.3333, 0.3963], ["N", 0.0, 0.5, 0.3837], ["N", 0.1667, 0.8333, 0.3837], ["N", 0.0, 0.0, 0.3837], ["N", 0.1667, 0.3333, 0.3837], ["N", 0.3333, 0.6667, 0.3837], ["N", 0.3333, 0.1667, 0.3837], ["N", 0.5, 0.5, 0.3837], ["N", 0.6667, 0.8333, 0.3837], ["N", 0.5, 0.0, 0.3837], ["N", 0.6667, 0.3333, 0.3837], ["N", 0.8333, 0.6667, 0.3837], ["N", 0.8333, 0.1667, 0.3837], ["Ga", 0.0, 0.5, 0.3455], ["Ga", 0.1667, 0.8333, 0.3455], ["Ga", 0.0, 0.0, 0.3455], ["Ga", 0.1667, 0.3333, 0.3455], ["Ga", 0.3333, 0.6667, 0.3455], ["Ga", 0.3333, 0.1667, 0.3455], ["Ga", 0.5, 0.5, 0.3455], ["Ga", 0.6667, 0.8333, 0.3455], ["Ga", 0.5, 0.0, 0.3455], ["Ga", 0.6667, 0.3333, 0.3455], ["Ga", 0.8333, 0.6667, 0.3455], ["Ga", 0.8333, 0.1667, 0.3455], ["N", 0.1667, 0.6667, 0.333], ["N", 0.3333, 1.0, 0.333], ["N", 0.1667, 0.1667, 0.333], ["N", 0.3333, 0.5, 0.333], ["N", 0.5, 0.8333, 0.333], ["N", 0.5, 0.3333, 0.333], ["N", 0.6667, 0.6667, 0.333], ["N", 0.8333, 1.0, 0.333], ["N", 0.6667, 0.1667, 0.333], ["N", 0.8333, 0.5, 0.333], ["N", 0.0, 0.8333, 0.333], ["N", 1.0, 0.3333, 0.333], ["H", 0.3333, 1.0, 0.313], ["H", 0.1667, 0.1667, 0.313], ["H", 0.3333, 0.5, 0.313], ["H", 0.5, 0.8333, 0.313], ["H", 0.6667, 0.6667, 0.313], ["H", 0.6667, 0.1667, 0.313], ["H", 0.8333, 0.5, 0.313], ["H", 0.0, 0.8333, 0.313], ["H", 1.0, 0.3333, 0.313], ["Ga", 0.997, 0.4977, 0.0098], ["Ga", 0.1662, 0.8362, 0.9992], ["Ga", 0.001, 0.0028, 0.9999], ["Ga", 0.1678, 0.3351, 0.9996], ["Ga", 0.3315, 0.6662, 0.0016], ["Ga", 0.3354, 0.1692, 0.9984], ["Ga", 0.4971, 0.5001, 0.9994], ["Ga", 0.6611, 0.8256, 0.9982], ["Ga", 0.5047, 0.0005, 0.9986], ["Ga", 0.6681, 0.3349, 0.9978], ["Ga", 0.8373, 0.6711, 0.9981], ["Ga", 0.8267, 0.1562, 0.0002], ["N", 0.1633, 0.6684, 0.0136], ["N", 0.3368, 0.0023, 0.0114], ["N", 0.1706, 0.1701, 0.0124], ["N", 0.331, 0.499, 0.0134], ["N", 0.4999, 0.834, 0.0125], ["N", 0.5025, 0.3344, 0.0114], ["N", 0.6671, 0.6639, 0.0118], ["N", 0.828, 0.9926, 0.0126], ["N", 0.6673, 0.1692, 0.012], ["N", 0.8307, 0.5009, 0.0127], ["N", 0.0011, 0.8359, 0.0124], ["N", 0.996, 0.3278, 0.0123], ["Ga", 0.1693, 0.6702, 0.052], ["Ga", 0.3345, 0.001, 0.05], ["Ga", 0.1678, 0.1667, 0.0505], ["Ga", 0.3335, 0.4995, 0.051], ["Ga", 0.5014, 0.8346, 0.0505], ["Ga", 0.5, 0.3333, 0.0499], ["Ga", 0.6666, 0.6667, 0.05], ["Ga", 0.8322, 0.9977, 0.0505], ["Ga", 0.6663, 0.1671, 0.0503], ["Ga", 0.8292, 0.5002, 0.0515], ["Ga", 0.0001, 0.8336, 0.0503], ["Ga", 0.9999, 0.3295, 0.0517], ["N", 0.0, 0.5, 0.0633], ["N", 0.1667, 0.8333, 0.0633], ["N", 0.0, 0.0, 0.0633], ["N", 0.1667, 0.3333, 0.0633], ["N", 0.3333, 0.6667, 0.0633], ["N", 0.3333, 0.1667, 0.0633], ["N", 0.5, 0.5, 0.0633], ["N", 0.6667, 0.8333, 0.0633], ["N", 0.5, 0.0, 0.0633], ["N", 0.6667, 0.3333, 0.0633], ["N", 0.8333, 0.6667, 0.0633], ["N", 0.8333, 0.1667, 0.0633], ["Ga", 0.0, 0.5, 0.1016], ["Ga", 0.1667, 0.8333, 0.1016], ["Ga", 0.0, 0.0, 0.1016], ["Ga", 0.1667, 0.3333, 0.1016], ["Ga", 0.3333, 0.6667, 0.1016], ["Ga", 0.3333, 0.1667, 0.1016], ["Ga", 0.5, 0.5, 0.1016], ["Ga", 0.6667, 0.8333, 0.1016], ["Ga", 0.5, 0.0, 0.1016], ["Ga", 0.6667, 0.3333, 0.1016], ["Ga", 0.8333, 0.6667, 0.1016], ["Ga", 0.8333, 0.1667, 0.1016], ["N", 0.1667, 0.6667, 0.1141], ["N", 0.3333, 1.0, 0.1141], ["N", 0.1667, 0.1667, 0.1141], ["N", 0.3333, 0.5, 0.1141], ["N", 0.5, 0.8333, 0.1141], ["N", 0.5, 0.3333, 0.1141], ["N", 0.6667, 0.6667, 0.1141], ["N", 0.8333, 1.0, 0.1141], ["N", 0.6667, 0.1667, 0.1141], ["N", 0.8333, 0.5, 0.1141], ["N", 0.0, 0.8333, 0.1141], ["N", 1.0, 0.3333, 0.1141], ["Ga", 0.1667, 0.6667, 0.1523], ["Ga", 0.3333, 1.0, 0.1523], ["Ga", 0.1667, 0.1667, 0.1523], ["Ga", 0.3333, 0.5, 0.1523], ["Ga", 0.5, 0.8333, 0.1523], ["Ga", 0.5, 0.3333, 0.1523], ["Ga", 0.6667, 0.6667, 0.1523], ["Ga", 0.8333, 1.0, 0.1523], ["Ga", 0.6667, 0.1667, 0.1523], ["Ga", 0.8333, 0.5, 0.1523], ["Ga", 0.0, 0.8333, 0.1523], ["Ga", 1.0, 0.3333, 0.1523], ["N", 0.0, 0.5, 0.1649], ["N", 0.1667, 0.8333, 0.1649], ["N", 0.0, 0.0, 0.1649], ["N", 0.1667, 0.3333, 0.1649], ["N", 0.3333, 0.6667, 0.1649], ["N", 0.3333, 0.1667, 0.1649], ["N", 0.5, 0.5, 0.1649], ["N", 0.6667, 0.8333, 0.1649], ["N", 0.5, 0.0, 0.1649], ["N", 0.6667, 0.3333, 0.1649], ["N", 0.8333, 0.6667, 0.1649], ["N", 0.8333, 0.1667, 0.1649], ["Ga", 0.0, 0.5, 0.2031], ["Ga", 0.1667, 0.8333, 0.2031], ["Ga", 0.0, 0.0, 0.2031], ["Ga", 0.1667, 0.3333, 0.2031], ["Ga", 0.3333, 0.6667, 0.2031], ["Ga", 0.3333, 0.1667, 0.2031], ["Ga", 0.5, 0.5, 0.2031], ["Ga", 0.6667, 0.8333, 0.2031], ["Ga", 0.5, 0.0, 0.2031], ["Ga", 0.6667, 0.3333, 0.2031], ["Ga", 0.8333, 0.6667, 0.2031], ["Ga", 0.8333, 0.1667, 0.2031], ["N", 0.1667, 0.6667, 0.2156], ["N", 0.3333, 1.0, 0.2156], ["N", 0.1667, 0.1667, 0.2156], ["N", 0.3333, 0.5, 0.2156], ["N", 0.5, 0.8333, 0.2156], ["N", 0.5, 0.3333, 0.2156], ["N", 0.6667, 0.6667, 0.2156], ["N", 0.8333, 1.0, 0.2156], ["N", 0.6667, 0.1667, 0.2156], ["N", 0.8333, 0.5, 0.2156], ["N", 0.0, 0.8333, 0.2156], ["N", 1.0, 0.3333, 0.2156], ["H", 0.3333, 1.0, 0.2356], ["H", 0.1667, 0.1667, 0.2356], ["H", 0.3333, 0.5, 0.2356], ["H", 0.5, 0.8333, 0.2356], ["H", 0.6667, 0.6667, 0.2356], ["H", 0.6667, 0.1667, 0.2356], ["H", 0.8333, 0.5, 0.2356], ["H", 0.0, 0.8333, 0.2356], ["H", 1.0, 0.3333, 0.2356], ["O", 0.3879, 0.4836, 0.917], ["Sc", 0.1987, 0.7711, 0.8934], ["Ba", 0.5351, 0.2833, 0.6135], ["O", 0.0028, 0.6577, 0.9039], ["Sc", 0.5327, 0.9324, 0.884], ["O", 0.4018, 0.5127, 0.8576], ["Sc", 0.3211, 0.5679, 0.8878], ["O", 0.7772, 0.1829, 0.7238], ["O", 0.6103, 0.9783, 0.6337], ["O", 0.2633, 0.66, 0.916], ["O", 0.9162, 0.3023, 0.9247], ["Ba", 0.1152, 0.8438, 0.7689], ["O", 0.809, 0.2753, 0.838], ["O", 0.3645, 0.5058, 0.8027], ["Sc", 0.9899, 0.1692, 0.9421], ["Sc", 0.6388, 0.1016, 0.8325], ["O", 0.1223, 0.2301, 0.8274], ["Sc", 0.2482, 0.5804, 0.7836], ["Sc", 0.4299, 0.6509, 0.942], ["Ba", 0.935, 0.883, 0.6323], ["Sc", 0.2998, 0.3196, 0.9429], ["O", 0.1854, 0.062, 0.6363], ["Ba", 0.9558, 0.5581, 0.6087], ["O", 0.9857, 0.1787, 0.6366], ["O", 0.5072, 0.6724, 0.6244], ["O", 0.1603, 0.3499, 0.5852], ["Ba", 0.5438, 0.1992, 0.7258], ["O", 0.5254, 0.5203, 0.6883], ["O", 0.1578, 0.1884, 0.9161], ["Ba", 0.6681, 0.5306, 0.9338], ["O", 0.6955, 0.5432, 0.6341], ["Ba", 0.6904, 0.9461, 0.738], ["Sc", 0.0216, 0.6158, 0.675], ["Ba", 0.3055, 0.2424, 0.6744], ["O", 0.4687, 0.4913, 0.9638], ["O", 0.18, 0.8487, 0.9634], ["Ba", 0.024, 0.4175, 0.7228], ["O", 0.0456, 0.7397, 0.6456], ["Sc", 0.3295, 0.7871, 0.728], ["O", 0.191, 0.6757, 0.6989], ["Ba", 0.9175, 0.185, 0.8795], ["O", 0.3023, 0.6533, 0.967], ["Sc", 0.6783, 0.94, 0.9356], ["O", 0.6725, 0.9748, 0.8554], ["O", 0.3015, 0.9698, 0.8015], ["Ba", 0.823, 0.135, 0.6004], ["O", 0.1578, 0.3923, 0.7625], ["O", 0.2031, 0.5548, 0.6338], ["O", 0.3501, 0.6834, 0.5842], ["Sc", 0.6713, 0.4897, 0.673], ["Ba", 0.3997, 0.4967, 0.7309], ["Ba", 0.7274, 0.1554, 0.6713], ["O", 0.1333, 0.4489, 0.87], ["O", 0.5081, 0.8703, 0.706], ["Ba", 0.9994, 0.8744, 0.9305], ["O", 0.1275, 0.7844, 0.5846], ["O", 0.3654, 0.769, 0.8099], ["O", 0.6823, 0.8391, 0.5851], ["Sc", 0.3478, 0.0009, 0.9474], ["O", 0.5225, 0.0159, 0.962], ["O", 0.9477, 0.4127, 0.6629], ["Ba", 0.9698, 0.5317, 0.854], ["O", 0.8069, 0.1242, 0.9641], ["O", 0.4407, 0.7573, 0.7582], ["O", 0.2864, 0.9652, 0.9097], ["Sc", 0.5271, 0.8427, 0.6042], ["O", 0.3134, 0.1617, 0.5863], ["Ba", 0.3062, 0.2647, 0.7888], ["O", 0.491, 0.4861, 0.5853], ["O", 0.0059, 0.0321, 0.9654], ["O", 0.4649, 0.0494, 0.8541], ["Sc", 0.1026, 0.371, 0.6535], ["Ba", 0.4177, 0.6702, 0.6701], ["Sc", 0.3162, 0.5163, 0.6079], ["O", 0.6224, 0.7902, 0.9625], ["O", 0.9974, 0.0372, 0.587], ["Ba", 0.2815, 0.1377, 0.8769], ["O", 0.6957, 0.3515, 0.9616], ["Ba", 0.9429, 0.2553, 0.7963], ["O", 0.1865, 0.3807, 0.689], ["Sc", 0.4349, 0.9163, 0.7821], ["O", 0.3587, 0.7657, 0.8675], ["O", 0.3582, 0.9596, 0.7465], ["Sc", 0.6464, 0.6346, 0.605], ["Sc", 0.3096, 0.8725, 0.8366], ["O", 0.3467, 0.1747, 0.9611], ["O", 0.1054, 0.4954, 0.8133], ["O", 0.154, 0.3336, 0.9634], ["Sc", 0.1692, 0.1871, 0.6088], ["O", 0.2853, 0.3554, 0.6332], ["O", 0.8188, 0.6685, 0.5855], ["Sc", 0.7294, 0.2172, 0.9414], ["O", 0.5136, 0.0013, 0.585], ["O", 0.8579, 0.0033, 0.9183], ["Ba", 0.0571, 0.5567, 0.9459], ["O", 0.8474, 0.572, 0.6934], ["Sc", 0.2228, 0.4305, 0.8357], ["Ba", 0.5444, 0.7151, 0.8301], ["O", 0.5696, 0.2763, 0.6719], ["O", 0.8546, 0.6708, 0.9629], ["O", 0.7399, 0.3323, 0.5838], ["O", 0.1432, 0.8219, 0.8569], ["O", 0.4211, 0.3065, 0.7459], ["O", 0.5465, 0.7943, 0.9104], ["Ba", 0.279, 0.9094, 0.6203], ["O", 0.6356, 0.08, 0.9118], ["O", 0.6319, 0.0477, 0.7935], ["O", 0.1601, 0.6657, 0.7573]]}, "structure_after_r2scan": {"lattice_angstrom": [[9.567, 5.524, 0.0], [-9.567, 5.524, 0.0], [0.0, 0.0, 51.143]], "sites_fractional": [["Ga", 0.0017, 0.5038, 0.5414], ["Ga", 0.1614, 0.8298, 0.552], ["Ga", 0.0048, 0.0054, 0.5511], ["Ga", 0.1698, 0.3352, 0.5494], ["Ga", 0.3369, 0.6689, 0.549], ["Ga", 0.3353, 0.1653, 0.55], ["Ga", 0.4979, 0.4949, 0.5496], ["Ga", 0.6666, 0.831, 0.5501], ["Ga", 0.4987, 0.9976, 0.5497], ["Ga", 0.6794, 0.3348, 0.5508], ["Ga", 0.8339, 0.6731, 0.5513], ["Ga", 0.8302, 0.1654, 0.5378], ["N", 0.1702, 0.6685, 0.5357], ["N", 0.3302, 0.9956, 0.5373], ["N", 0.1695, 0.1696, 0.5364], ["N", 0.3339, 0.5001, 0.5361], ["N", 0.5036, 0.8342, 0.536], ["N", 0.5076, 0.3316, 0.5376], ["N", 0.6647, 0.665, 0.5368], ["N", 0.8344, 0.9988, 0.5362], ["N", 0.6634, 0.1658, 0.5346], ["N", 0.8357, 0.5065, 0.5361], ["N", 0.999, 0.8374, 0.5372], ["N", 0.0011, 0.3344, 0.5352], ["Ga", 0.1702, 0.6704, 0.4975], ["Ga", 0.3322, 0.9992, 0.4991], ["Ga", 0.1673, 0.1664, 0.4986], ["Ga", 0.3344, 0.5007, 0.4983], ["Ga", 0.5011, 0.8338, 0.4983], ["Ga", 0.5004, 0.3329, 0.4991], ["Ga", 0.666, 0.666, 0.4988], ["Ga", 0.8335, 0.9949, 0.4974], ["Ga", 0.6617, 0.1663, 0.4968], ["Ga", 0.8309, 0.5014, 0.4976], ["Ga", 0.0001, 0.8337, 0.4992], ["Ga", 0.0036, 0.3351, 0.496], ["N", 0.0, 0.5, 0.4853], ["N", 0.1667, 0.8333, 0.4853], ["N", 0.0, 0.0, 0.4853], ["N", 0.1667, 0.3333, 0.4853], ["N", 0.3333, 0.6667, 0.4853], ["N", 0.3333, 0.1667, 0.4853], ["N", 0.5, 0.5, 0.4853], ["N", 0.6667, 0.8333, 0.4853], ["N", 0.5, 0.0, 0.4853], ["N", 0.6667, 0.3333, 0.4853], ["N", 0.8333, 0.6667, 0.4853], ["N", 0.8333, 0.1667, 0.4853], ["Ga", 0.0, 0.5, 0.447], ["Ga", 0.1667, 0.8333, 0.447], ["Ga", 0.0, 0.0, 0.447], ["Ga", 0.1667, 0.3333, 0.447], ["Ga", 0.3333, 0.6667, 0.447], ["Ga", 0.3333, 0.1667, 0.447], ["Ga", 0.5, 0.5, 0.447], ["Ga", 0.6667, 0.8333, 0.447], ["Ga", 0.5, 0.0, 0.447], ["Ga", 0.6667, 0.3333, 0.447], ["Ga", 0.8333, 0.6667, 0.447], ["Ga", 0.8333, 0.1667, 0.447], ["N", 0.1667, 0.6667, 0.4345], ["N", 0.3333, 1.0, 0.4345], ["N", 0.1667, 0.1667, 0.4345], ["N", 0.3333, 0.5, 0.4345], ["N", 0.5, 0.8333, 0.4345], ["N", 0.5, 0.3333, 0.4345], ["N", 0.6667, 0.6667, 0.4345], ["N", 0.8333, 1.0, 0.4345], ["N", 0.6667, 0.1667, 0.4345], ["N", 0.8333, 0.5, 0.4345], ["N", 0.0, 0.8333, 0.4345], ["N", 1.0, 0.3333, 0.4345], ["Ga", 0.1667, 0.6667, 0.3963], ["Ga", 0.3333, 1.0, 0.3963], ["Ga", 0.1667, 0.1667, 0.3963], ["Ga", 0.3333, 0.5, 0.3963], ["Ga", 0.5, 0.8333, 0.3963], ["Ga", 0.5, 0.3333, 0.3963], ["Ga", 0.6667, 0.6667, 0.3963], ["Ga", 0.8333, 1.0, 0.3963], ["Ga", 0.6667, 0.1667, 0.3963], ["Ga", 0.8333, 0.5, 0.3963], ["Ga", 0.0, 0.8333, 0.3963], ["Ga", 1.0, 0.3333, 0.3963], ["N", 0.0, 0.5, 0.3837], ["N", 0.1667, 0.8333, 0.3837], ["N", 0.0, 0.0, 0.3837], ["N", 0.1667, 0.3333, 0.3837], ["N", 0.3333, 0.6667, 0.3837], ["N", 0.3333, 0.1667, 0.3837], ["N", 0.5, 0.5, 0.3837], ["N", 0.6667, 0.8333, 0.3837], ["N", 0.5, 0.0, 0.3837], ["N", 0.6667, 0.3333, 0.3837], ["N", 0.8333, 0.6667, 0.3837], ["N", 0.8333, 0.1667, 0.3837], ["Ga", 0.0, 0.5, 0.3455], ["Ga", 0.1667, 0.8333, 0.3455], ["Ga", 0.0, 0.0, 0.3455], ["Ga", 0.1667, 0.3333, 0.3455], ["Ga", 0.3333, 0.6667, 0.3455], ["Ga", 0.3333, 0.1667, 0.3455], ["Ga", 0.5, 0.5, 0.3455], ["Ga", 0.6667, 0.8333, 0.3455], ["Ga", 0.5, 0.0, 0.3455], ["Ga", 0.6667, 0.3333, 0.3455], ["Ga", 0.8333, 0.6667, 0.3455], ["Ga", 0.8333, 0.1667, 0.3455], ["N", 0.1667, 0.6667, 0.333], ["N", 0.3333, 1.0, 0.333], ["N", 0.1667, 0.1667, 0.333], ["N", 0.3333, 0.5, 0.333], ["N", 0.5, 0.8333, 0.333], ["N", 0.5, 0.3333, 0.333], ["N", 0.6667, 0.6667, 0.333], ["N", 0.8333, 1.0, 0.333], ["N", 0.6667, 0.1667, 0.333], ["N", 0.8333, 0.5, 0.333], ["N", 0.0, 0.8333, 0.333], ["N", 1.0, 0.3333, 0.333], ["H", 0.3333, 1.0, 0.313], ["H", 0.1667, 0.1667, 0.313], ["H", 0.3333, 0.5, 0.313], ["H", 0.5, 0.8333, 0.313], ["H", 0.6667, 0.6667, 0.313], ["H", 0.6667, 0.1667, 0.313], ["H", 0.8333, 0.5, 0.313], ["H", 0.0, 0.8333, 0.313], ["H", 1.0, 0.3333, 0.313], ["Ga", 0.9971, 0.4978, 0.0092], ["Ga", 0.1658, 0.8359, 0.9994], ["Ga", 0.0002, 0.002, 0.0001], ["Ga", 0.1682, 0.3347, 0.9994], ["Ga", 0.3311, 0.6658, 0.0012], ["Ga", 0.3347, 0.1692, 0.9984], ["Ga", 0.4959, 0.4993, 0.9991], ["Ga", 0.6601, 0.8253, 0.998], ["Ga", 0.5043, 0.0008, 0.9987], ["Ga", 0.6679, 0.3344, 0.9981], ["Ga", 0.8368, 0.6706, 0.9981], ["Ga", 0.826, 0.1549, 0.0003], ["N", 0.1636, 0.6683, 0.0136], ["N", 0.3363, 0.0023, 0.0115], ["N", 0.1699, 0.1697, 0.0125], ["N", 0.3309, 0.4988, 0.0134], ["N", 0.4995, 0.8339, 0.0124], ["N", 0.502, 0.3341, 0.0114], ["N", 0.6662, 0.6635, 0.0116], ["N", 0.8272, 0.9916, 0.0127], ["N", 0.6674, 0.1689, 0.0122], ["N", 0.8307, 0.5006, 0.0128], ["N", 0.0009, 0.8352, 0.0125], ["N", 0.9961, 0.3276, 0.0121], ["Ga", 0.169, 0.67, 0.0518], ["Ga", 0.3345, 0.0012, 0.0499], ["Ga", 0.1678, 0.1668, 0.0503], ["Ga", 0.3335, 0.4995, 0.0508], ["Ga", 0.5013, 0.8345, 0.0503], ["Ga", 0.4998, 0.3333, 0.0498], ["Ga", 0.6665, 0.6666, 0.0498], ["Ga", 0.832, 0.9975, 0.0505], ["Ga", 0.6662, 0.167, 0.0503], ["Ga", 0.8295, 0.5003, 0.0513], ["Ga", 0.9999, 0.8336, 0.0503], ["Ga", 0.9998, 0.3295, 0.0514], ["N", 0.0, 0.5, 0.0633], ["N", 0.1667, 0.8333, 0.0633], ["N", 0.0, 0.0, 0.0633], ["N", 0.1667, 0.3333, 0.0633], ["N", 0.3333, 0.6667, 0.0633], ["N", 0.3333, 0.1667, 0.0633], ["N", 0.5, 0.5, 0.0633], ["N", 0.6667, 0.8333, 0.0633], ["N", 0.5, 0.0, 0.0633], ["N", 0.6667, 0.3333, 0.0633], ["N", 0.8333, 0.6667, 0.0633], ["N", 0.8333, 0.1667, 0.0633], ["Ga", 0.0, 0.5, 0.1016], ["Ga", 0.1667, 0.8333, 0.1016], ["Ga", 0.0, 0.0, 0.1016], ["Ga", 0.1667, 0.3333, 0.1016], ["Ga", 0.3333, 0.6667, 0.1016], ["Ga", 0.3333, 0.1667, 0.1016], ["Ga", 0.5, 0.5, 0.1016], ["Ga", 0.6667, 0.8333, 0.1016], ["Ga", 0.5, 0.0, 0.1016], ["Ga", 0.6667, 0.3333, 0.1016], ["Ga", 0.8333, 0.6667, 0.1016], ["Ga", 0.8333, 0.1667, 0.1016], ["N", 0.1667, 0.6667, 0.1141], ["N", 0.3333, 1.0, 0.1141], ["N", 0.1667, 0.1667, 0.1141], ["N", 0.3333, 0.5, 0.1141], ["N", 0.5, 0.8333, 0.1141], ["N", 0.5, 0.3333, 0.1141], ["N", 0.6667, 0.6667, 0.1141], ["N", 0.8333, 1.0, 0.1141], ["N", 0.6667, 0.1667, 0.1141], ["N", 0.8333, 0.5, 0.1141], ["N", 0.0, 0.8333, 0.1141], ["N", 1.0, 0.3333, 0.1141], ["Ga", 0.1667, 0.6667, 0.1523], ["Ga", 0.3333, 1.0, 0.1523], ["Ga", 0.1667, 0.1667, 0.1523], ["Ga", 0.3333, 0.5, 0.1523], ["Ga", 0.5, 0.8333, 0.1523], ["Ga", 0.5, 0.3333, 0.1523], ["Ga", 0.6667, 0.6667, 0.1523], ["Ga", 0.8333, 1.0, 0.1523], ["Ga", 0.6667, 0.1667, 0.1523], ["Ga", 0.8333, 0.5, 0.1523], ["Ga", 0.0, 0.8333, 0.1523], ["Ga", 1.0, 0.3333, 0.1523], ["N", 0.0, 0.5, 0.1649], ["N", 0.1667, 0.8333, 0.1649], ["N", 0.0, 0.0, 0.1649], ["N", 0.1667, 0.3333, 0.1649], ["N", 0.3333, 0.6667, 0.1649], ["N", 0.3333, 0.1667, 0.1649], ["N", 0.5, 0.5, 0.1649], ["N", 0.6667, 0.8333, 0.1649], ["N", 0.5, 0.0, 0.1649], ["N", 0.6667, 0.3333, 0.1649], ["N", 0.8333, 0.6667, 0.1649], ["N", 0.8333, 0.1667, 0.1649], ["Ga", 0.0, 0.5, 0.2031], ["Ga", 0.1667, 0.8333, 0.2031], ["Ga", 0.0, 0.0, 0.2031], ["Ga", 0.1667, 0.3333, 0.2031], ["Ga", 0.3333, 0.6667, 0.2031], ["Ga", 0.3333, 0.1667, 0.2031], ["Ga", 0.5, 0.5, 0.2031], ["Ga", 0.6667, 0.8333, 0.2031], ["Ga", 0.5, 0.0, 0.2031], ["Ga", 0.6667, 0.3333, 0.2031], ["Ga", 0.8333, 0.6667, 0.2031], ["Ga", 0.8333, 0.1667, 0.2031], ["N", 0.1667, 0.6667, 0.2156], ["N", 0.3333, 1.0, 0.2156], ["N", 0.1667, 0.1667, 0.2156], ["N", 0.3333, 0.5, 0.2156], ["N", 0.5, 0.8333, 0.2156], ["N", 0.5, 0.3333, 0.2156], ["N", 0.6667, 0.6667, 0.2156], ["N", 0.8333, 1.0, 0.2156], ["N", 0.6667, 0.1667, 0.2156], ["N", 0.8333, 0.5, 0.2156], ["N", 0.0, 0.8333, 0.2156], ["N", 1.0, 0.3333, 0.2156], ["H", 0.3333, 1.0, 0.2356], ["H", 0.1667, 0.1667, 0.2356], ["H", 0.3333, 0.5, 0.2356], ["H", 0.5, 0.8333, 0.2356], ["H", 0.6667, 0.6667, 0.2356], ["H", 0.6667, 0.1667, 0.2356], ["H", 0.8333, 0.5, 0.2356], ["H", 0.0, 0.8333, 0.2356], ["H", 1.0, 0.3333, 0.2356], ["O", 0.3914, 0.483, 0.916], ["Sc", 0.2046, 0.7751, 0.8935], ["Ba", 0.5404, 0.2647, 0.615], ["O", 0.0067, 0.6554, 0.9022], ["Sc", 0.5422, 0.9353, 0.8828], ["O", 0.4296, 0.5414, 0.8549], ["Sc", 0.3392, 0.5798, 0.8864], ["O", 0.754, 0.1745, 0.7215], ["O", 0.5473, 0.9537, 0.636], ["O", 0.2655, 0.6555, 0.9154], ["O", 0.9133, 0.298, 0.9254], ["Ba", 0.1887, 0.9605, 0.7631], ["O", 0.8255, 0.2736, 0.8357], ["O", 0.3701, 0.5056, 0.7991], ["Sc", 0.9881, 0.1648, 0.9425], ["Sc", 0.6547, 0.0972, 0.8311], ["O", 0.1737, 0.2336, 0.829], ["Sc", 0.2464, 0.5957, 0.7839], ["Sc", 0.4256, 0.6474, 0.9413], ["Ba", 0.929, 0.875, 0.6278], ["Sc", 0.2987, 0.3179, 0.9419], ["O", 0.1767, 0.0582, 0.6343], ["Ba", 0.9515, 0.5529, 0.611], ["O", 0.9282, 0.1658, 0.6401], ["O", 0.4948, 0.662, 0.6253], ["O", 0.1527, 0.3428, 0.5846], ["Ba", 0.5557, 0.2273, 0.7253], ["O", 0.4959, 0.4771, 0.6929], ["O", 0.1514, 0.1856, 0.9163], ["Ba", 0.6665, 0.5285, 0.9341], ["O", 0.6774, 0.5288, 0.6353], ["Ba", 0.6706, 0.9396, 0.7383], ["Sc", 0.0018, 0.6159, 0.6779], ["Ba", 0.2879, 0.2332, 0.6737], ["O", 0.4659, 0.4881, 0.9637], ["O", 0.1795, 0.8471, 0.9637], ["Ba", 0.9955, 0.4011, 0.7191], ["O", 0.0316, 0.737, 0.6478], ["Sc", 0.3268, 0.7812, 0.7293], ["O", 0.1683, 0.6737, 0.703], ["Ba", 0.9247, 0.1897, 0.881], ["O", 0.2992, 0.6492, 0.967], ["Sc", 0.6768, 0.935, 0.9348], ["O", 0.6855, 0.9735, 0.8551], ["O", 0.3413, 0.0041, 0.8026], ["Ba", 0.8229, 0.1327, 0.5983], ["O", 0.1367, 0.4263, 0.76], ["O", 0.1834, 0.5448, 0.6322], ["O", 0.3455, 0.6813, 0.5843], ["Sc", 0.6512, 0.4737, 0.6742], ["Ba", 0.3682, 0.4604, 0.7394], ["Ba", 0.7068, 0.1313, 0.6698], ["O", 0.1534, 0.449, 0.8689], ["O", 0.4924, 0.8298, 0.7061], ["Ba", 0.9989, 0.8709, 0.9304], ["O", 0.1223, 0.7835, 0.5857], ["O", 0.3648, 0.7692, 0.812], ["O", 0.6791, 0.8366, 0.5866], ["Sc", 0.3459, 0.0009, 0.9477], ["O", 0.5221, 0.0198, 0.9624], ["O", 0.9398, 0.4209, 0.6642], ["Ba", 0.9897, 0.5292, 0.8521], ["O", 0.8049, 0.1197, 0.9645], ["O", 0.432, 0.7336, 0.7591], ["O", 0.2821, 0.9636, 0.9108], ["Sc", 0.5155, 0.835, 0.6051], ["O", 0.3256, 0.1629, 0.5855], ["Ba", 0.3949, 0.2766, 0.8033], ["O", 0.4777, 0.4789, 0.5854], ["O", 0.0026, 0.0258, 0.9655], ["O", 0.4875, 0.0571, 0.8541], ["Sc", 0.0777, 0.3604, 0.6528], ["Ba", 0.3945, 0.638, 0.672], ["Sc", 0.3034, 0.5095, 0.6082], ["O", 0.6181, 0.7881, 0.9626], ["O", 0.0017, 0.0386, 0.5861], ["Ba", 0.254, 0.1164, 0.8754], ["O", 0.6957, 0.349, 0.9621], ["Ba", 0.9748, 0.2542, 0.7957], ["O", 0.1614, 0.3663, 0.6877], ["Sc", 0.4304, 0.9057, 0.7819], ["O", 0.3587, 0.7747, 0.868], ["O", 0.4162, 0.981, 0.7441], ["Sc", 0.632, 0.6209, 0.6062], ["Sc", 0.3227, 0.8875, 0.8372], ["O", 0.3432, 0.1736, 0.9614], ["O", 0.115, 0.4882, 0.8144], ["O", 0.1533, 0.3298, 0.9633], ["Sc", 0.1823, 0.1848, 0.6057], ["O", 0.2604, 0.3443, 0.633], ["O", 0.8092, 0.6618, 0.5864], ["Sc", 0.7248, 0.2114, 0.9421], ["O", 0.5239, 0.0034, 0.5846], ["O", 0.8574, 0.9997, 0.9182], ["Ba", 0.0559, 0.5541, 0.9445], ["O", 0.8223, 0.5542, 0.6964], ["Sc", 0.2482, 0.4375, 0.8344], ["Ba", 0.5623, 0.7322, 0.8234], ["O", 0.557, 0.2639, 0.6707], ["O", 0.8545, 0.6685, 0.963], ["O", 0.7436, 0.3309, 0.5837], ["O", 0.1612, 0.8546, 0.8582], ["O", 0.362, 0.2393, 0.7561], ["O", 0.5447, 0.7901, 0.9097], ["Ba", 0.273, 0.8961, 0.6241], ["O", 0.6358, 0.0756, 0.9121], ["O", 0.6363, 0.0165, 0.7943], ["O", 0.2074, 0.748, 0.766]]}, "definitions": "The barrier for holes is the channel's valence edge less the insulator's, and that for electrons is the insulator's conduction edge less the channel's. By our own rule, the glass's valence edge passes over one filled level for every 20 anions, which in oxides usually puts it 0.2 to 0.7 eV under the highest, and with nitrogen can put it further. Its conduction edge passes over up to as many empty levels that are spread over fewer than ten atoms.", "run_times": ["r²SCAN and HSE06 on the channel's crystal (4 atoms): 11 s on 16 vCPUs (Intel Xeon).", "melt, quench and vibrations of the glass with PET-MAD, 6 runs (99 atoms): 822 to 1,920 s each on 4 vCPUs (AMD EPYC, Intel Xeon).", "r²SCAN relaxation of the glass in the DFT code, 6 runs (99 atoms): 348 to 1,163 s each on 16 vCPUs (Intel Xeon).", "levels of the glass in the DFT code, once with HSE06 and twice with dielectric-dependent PBE0, 6 runs (99 atoms): 363 to 711 s each on 16 vCPUs (AMD EPYC, Intel Xeon).", "melt and quench of the insulator on the channel with PET-MAD, 10 runs (276 atoms): 1,016 to 2,863 s each on 16 vCPUs (AMD EPYC, Intel Xeon).", "r²SCAN relaxation of the stack in the DFT code, 10 runs (366 atoms): 542 to 1,693 s each on 16 vCPUs (Intel Xeon)."]}